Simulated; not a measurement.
{"formula": "BaIn2Sb", "space_group": "P4mm", "property": "optical response and colour of a metal", "method": {"name": "r²SCAN+rVV10", "program": "dft", "known_error": "In our tests on 21 metals, its reflectance near 633 nm missed the measured one by 4 percentage points in the median, but by 19 to 28 in copper, TiN and AuAl₂, and in an earlier test by 38 in VN."}, "notes": ["The spectrum is that of independent particles, without local fields or spin–orbit coupling. The free electrons' damping isn't calculated, but taken as 0.1 eV. The transitions between bands are smeared by 0.1 eV, and their lifetimes, which would smooth peaks and dips, are left out.", "A reflectance is a flat surface's at normal incidence, and the colour is that of its mirror reflection in daylight. They and ε are means over polarisations. The film is free-standing and has that mean ε, and the sunlight is AM1.5G. The sphere is far smaller than the wavelength, and a value for a range is a mean over photon energy.", "The lowest plasmon is taken as the first energy at which ε₁ rises through zero with an ε₂ under 2, or under 5 if that zero is sharp. The strongest peak of energy loss can lie far higher."], "values": {"unscreened_plasma_energy_of_free_electrons_eV": 2.96, "least_unscreened_plasma_energy_over_polarisations_eV": 0.89, "polarisation_of_plasmon_and_onset": "across c", "lowest_plasmon_eV": 0.68, "interband_onset_eV": 0.77, "width_of_clear_window_above_plasmon_eV": 0.09, "reflectance_percent": {"450 nm": 54, "550 nm": 51, "633 nm": 47, "650 nm": 47}, "permittivity_at_633_nm": {"ε1": 11, "ε2": 17}, "interband_ε2": {"0.5 eV": 0.0, "0.75 eV": 0.46, "1 eV": 8.5, "1.25 eV": 18, "1.5 eV": 18, "2 eV": 16, "3 eV": 23, "5 eV": 4.9}, "colour_CIELAB": {"L*": 76, "a*": -2, "b*": -5, "C*": 5}, "sunlight_absorbed_by_an_opaque_piece_percent": 51, "daylight_through_a_10_nm_film_percent": 21, "width_of_hyperbolic_range_eV": 0.33, "absorption_of_a_small_sphere_in_water_um2_per_um3": {"400 to 700 nm": 9.2, "700 to 1350 nm": 3.0}, "mean_interband_ε2_from_800_to_2500_nm": 9.1}, "structure": {"cell": {"a": 4.564, "c": 6.369}, "sites": [["Ba", "1a", 0, 0, 0], ["In", "2c", 0.5, 0, 0.4528], ["Sb", "1b", 0.5, 0.5, 0.7848]], "relaxed_in": "r²SCAN+rVV10", "starting_structure": "a calculated one from the Alexandria database"}, "ground_state": {"method": "r²SCAN+rVV10", "program": "dft", "energy_above_hull_meV_per_atom": 77, "magnetic_order": "none"}, "notes_on_the_results": {"notes": ["The free electrons' plasma energy is 2.96 eV (3.6 across c and 0.9 along c). The plasmon is given for light polarised across c, where the crystal conducts best. With the transitions between bands, the lowest plasmon lies at 0.68 eV, where that polarisation's ε₁ rises through zero and ε₂, with the free electrons' part, is 4.1. With such a loss a zero counts only if its width is under a fifth of its energy, and this one's width is 0.08 eV, which depends on the assumed damping. By axis, the lowest plasmons are: 0.68 eV across c and none under 8 eV (a zero at 0.20 eV is too damped) along c.", "Up to 8 eV, the mean ε₂ of the transitions between bands has local peaks of 20 at 1.7 eV and 24 at 2.9 eV. For light polarised across c, the ε₂ of the transitions between bands first reaches 1 at 0.77 eV. It stays under 1 from the plasmon up to 0.77 eV, which is a clear window of 0.09 eV, less than the transitions are smeared by.", "At 633 nm, depending on the polarisation, it reflects 49% across c and 42% along c, a contrast of 7 points.", "Between 0.5 and 5 eV, a small sphere of it in water absorbs with its most prominent peak at 0.65 eV, where its cross-section for each volume is 10 μm² per μm³ and ε is −3.4 + 4.6i for the polarisation that absorbs most. By 5 eV that cross-section has risen further, to 96. The sphere's plasmon needs ε₁ near −3.5 and a small ε₂.", "From 0.3 eV, the lowest energy that is looked at, to 0.63 eV the crystal is hyperbolic: ε₁ is negative for one polarisation and positive for another, and in both larger in size than ε₂. The loss matters least at 0.42 eV, where ε is −45 + 16i across c and 12 + 1.0i along c. Its upper end is set by the negative ε₁, and just beyond it ε is −4.6 + 4.8i across c."]}, "run_times": {"this_property": ["r²SCAN+rVV10 single point with independent-particle optics (4 atoms, 490 k-points, 245-point k-mesh for the optics, 67 bands, k·p interpolation between the k-points): 37 s on 4 vCPUs (AMD EPYC)."]}}